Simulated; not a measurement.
{"formula": "Sr2Ga3Si2", "space_group": "C2/m", "property": "orbital make-up of the electronic states", "method": {"name": "r²SCAN, with Löwdin's projections of the states", "program": "our DFT code", "known_error": "In our tests on 61 crystals, our DFT code and VASP agreed within 0.05 eV on a centre and 1 point on a share nine times in ten, but another choice of orbitals often changes a share by 10 to 60% of itself, and typically moves a centre by 0.1 eV, or by 0.3 for an early metal's d and 0.7 for a metal's p."}, "notes": ["Our DFT code projects the states on free atoms' orbitals, made orthogonal by Löwdin's method, and our own script averages over energy, so counts and shares are approximate.", "A shell's centre is the mean energy of the middle 80% of its filled states, over all its element's atoms, and its marks are the means around their 10% and 90% points. Its count includes its share of the bonds, so a formally empty shell has one too.", "Energies are from the Fermi level, and states are counted down to −17 eV. A shell may have gaps between its marks, so its centre is a mean and needn't be a level. Weight in a distant band can pull a mark far out, and the centre too.", "Densities of states are of both spins, and are converged to about 5%, except beside narrow peaks and in dips. Those at the Fermi level are averaged over about 0.1 eV, so beside a steep edge they take in its tail.", "The rest of the states lies in shells that aren't named, such as most elements' outer s, or in no orbital, as between the atoms. Most metals' empty p shells aren't projected on, so their neighbours' counts and shares take in part of that weight.", "The empty d shell of Sr is projected on for the shares, and not for the counts.", "The d shell of Sr is wide enough to take in part of the neighbours' states, so its weight at the Fermi level can be too high."], "values": {"filled_shells": {"Ga 4s": {"electrons_per_atom": 1.3, "centre_eV": -6.17, "lower_mark_eV": -10.2, "upper_mark_eV": -1.9}, "Ga 4p": {"electrons_per_atom": 2.3, "centre_eV": -3.11, "lower_mark_eV": -8.7, "upper_mark_eV": -0.7}, "Si 3p": {"electrons_per_atom": 3.1, "centre_eV": -3.54, "lower_mark_eV": -7.6, "upper_mark_eV": -1.1}}, "states_at_the_fermi_level_per_eV_per_atom": 0.35, "mean_states_per_eV_per_atom_in_ranges_from_the_fermi_level": {"−1.5 to 0 eV": 0.34, "−0.3 to 0 eV": 0.32, "0 to 0.3 eV": 0.36, "0 to 1.5 eV": 0.37}, "shares_at_the_fermi_level_percent": {"Ga 4p": 35, "Sr 4d": 30, "Si 3p": 18, "Ga 4s": 8, "the rest": 9}, "states_at_the_fermi_level_per_eV_per_atom_of_its_element": {"Sr 4d": 0.37, "Ga 4s": 0.061, "Ga 4p": 0.29, "Si 3p": 0.22}}, "structure": {"cell": {"a": 12.076, "b": 4.096, "c": 6.705, "beta": 99.31}, "sites": [["Sr", "4i", 0.3356, 0, 0.2709], ["Ga", "2a", 0, 0, 0], ["Ga", "4i", 0.3739, 0, 0.7984], ["Si", "4i", 0.0605, 0, 0.3774]], "relaxed_in": "r²SCAN", "starting_structure": "a calculated one from the Alexandria database"}, "ground_state": {"method": "r²SCAN", "program": "our DFT code", "energy_above_hull_meV_per_atom": 128, "magnetic_order": "none"}, "notes_on_the_results": {"notes": ["Within 1.5 eV of the Fermi level the density of states, per eV and atom and averaged over about 0.1 eV, is highest (0.55) at the lower end of that range. Within 1.5 eV of the Fermi level it is lowest (0.23) at +0.65 eV."]}, "run_times": {"this_property": ["Our DFT code, r²SCAN single point with density of states, 2 runs (7 atoms, 486 k-points, 2,890-point k-mesh for the density of states): 31 to 35 s each on 16 vCPUs (AMD EPYC).", "Of these, the runs added for the analysis of the shells (methods run: r²SCAN) used 9.3 vCPU-minutes.", "Of these, the runs added for the analysis of the Fermi level (methods run: r²SCAN) used 8.3 vCPU-minutes.", "A calculation may also rest on runs that weren't added for it."]}}